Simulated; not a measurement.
{"formula": "Cu3NbS4", "space_group": "P-43m", "property": "point defect", "of": {"defect": "F on S's site"}, "method": {"name": "HSE06 supercell at one k-point, with the atoms held where r²SCAN left them after a search in PBEsol, and corrected for its size", "program": "VASP 6.6.1, with our DFT code for the band gap and the permittivities, and pydefect 0.10.1 for the correction", "known_error": "Twenty donors' levels were 0.13 eV from measured ones on average, but the eight deeper than 0.1 eV were 0.3 off and the worst 1.2."}, "notes": ["Charges from +1 to −1 were calculated, in a supercell of 48 atoms whose images lie 9.5 Å apart. There, at one mean-value k-point, away from Γ, VASP relaxed ten defect structures with PBEsol, and then, with r²SCAN, the best at each charge that the defect held. A relaxation stops, often at its first step in the second functional, once it is predicted to gain under 4 meV more in the first or 8 meV in the second, and that gain is counted. One that runs out of steps may have up to 50 meV left. The size correction (after Kumagai and Oba) uses a static permittivity of 6.4.", "Only the nearest neighbours are listed, so longer bonds may be left out.", "The remaining notes are on the crystal's structure and ground state.", "r²SCAN puts Cu's and Ag's filled d levels too high, so such a compound's gap is typically 0.6 to 1.1 eV too narrow, and can close."], "caution": "Some of these results are doubtful; see the notes after them.", "structure": {"cell": {"a": 5.485}, "sites": [["Cu", "3c", 0, 0.5, 0.5], ["Nb", "1b", 0.5, 0.5, 0.5], ["S", "4e", 0.2568, 0.2568, 0.2568]], "relaxed_in": "r²SCAN", "starting_structure": "a measured one from the Crystallography Open Database"}, "values": {"host_band_gap_eV": 2.63, "stable_charges": [1, 0, -1], "transition_levels": [{"charges": "+1/0", "above_valence_band_eV": 1.63, "below_conduction_band_eV": 1.0}, {"charges": "0/-1", "above_valence_band_eV": 2.62, "below_conduction_band_eV": 0.0}]}, "ground_state": {"method": "r²SCAN", "program": "our DFT code", "energy_above_hull_meV_per_atom": 0, "magnetic_order": "none"}, "notes_on_the_results": {"notes": ["VASP then ran HSE06 on three of the defect's structures and on the perfect cell, with the atoms held. Those are the states that were stable in r²SCAN or might become so, and the hybrid hasn't tested any other charge. The valence-band top is the perfect cell's highest level, moved by r²SCAN's step from its k-point to the true top, and the gap of 2.6 eV is HSE06's by our DFT code.", "As the Fermi level rises through the gap, the defect's charge goes from +1 to 0, then −1. (+1/0) lies 1.63 eV above the valence-band top and 1.00 eV below the conduction-band bottom. (0/−1) lies 2.62 eV above the valence-band top and 0.00 eV below the conduction-band bottom.", "Counting from the valence-band top, the study from r²SCAN's energies, in the same gap, has (+1/0) at 1.75 eV; (0/−1) at 2.50 eV.", "At a charge of +1, it has 1 Nb at 1.93 Å, where S had 1 Nb at 2.31 Å and 3 Cu at 2.35 Å (of which 3 Cu are now 2.82 Å away), and lies 0.3 Å off the site. At a charge of 0, with one unpaired electron and 81% of the atoms' spin on one Nb, it has 1 Nb at 1.98 Å, where S had 1 Nb at 2.31 Å and 3 Cu at 2.35 Å (of which 3 Cu are now 2.58 to 3.22 Å away), and lies 0.6 Å off the site. At a charge of −1, it has 1 Nb at 2.08 Å and 2 Cu at 2.30 Å, where S had 1 Nb at 2.31 Å and 3 Cu at 2.35 Å (of which 1 Cu is now 3.21 Å away), and lies 1.1 Å off the site.", "The level (0/−1) lies so near the conduction-band bottom that the charge −1 may not be stable. HSE06 often makes so wide a gap too narrow, by a few tenths of an eV or, in the widest, by over 2 eV, so levels may lie further from one edge or both than is given, and one just inside the true gap may be missed."]}, "run_times": {"this_property": ["Our DFT code, r²SCAN single point (8 atoms, 54 k-points): 7 s on 4 vCPUs (AMD EPYC).", "Our DFT code, HSE06 single point with band energies (8 atoms, 54 k-points, bands at 5 k-points): 41 s on 16 vCPUs (AMD EPYC).", "Our DFT code, r²SCAN single point with band energies (8 atoms, 108 k-points, bands at 4 k-points): 8 s on 4 vCPUs (AMD EPYC).", "Our DFT code, r²SCAN DFPT Γ-point phonons, permittivity and Born charges with their ground state (8 atoms, 5×5×5 k-mesh, further k-points of its own for the field's response): 19 s on 16 vCPUs (AMD EPYC).", "pydefect, finite-size charge corrections, 11 runs: 2 to 3 s each on 4 vCPUs, summing to 32 s.", "Its runs, timed or not, include those on the perfect crystal, and the semilocal search for the defect's structures."]}}